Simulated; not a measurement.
{"formula": "Cu3Co9O16", "space_group": "C222", "property": "magnetic ground state among collinear orders", "method": {"name": "r²SCAN+U (U = 2.3 eV on Co)", "program": "dft", "known_error": "On oxides and halides with a U in our tests, it told rightly whether a magnet has a net moment or is an antiferromagnet in 158 of 184, missed measured ordered moments by 0.3 μB on average, and gave an order to 10 of 11 that really have none. Its competing phases and elements may have used any of our builds. Put on one zero, their energies agreed within 0.13 meV per atom in nine of ten, but about one magnetic run in fifty ended in another state."}, "notes": ["The moments are spins alone, and a site's is that within a sphere whose radius is about 0.4 of its atom's shortest bond.", "A label such as Cu1 counts that element's sites, in the structure's order.", "r²SCAN binds monovalent Cu in oxides too weakly against divalent Cu and the metal, by about 0.1 eV for each Cu atom in our test against measurement. So it makes Cu₂O unstable against CuO and Cu, though the real one is stable."], "caution": "Some of these results are doubtful; see the notes after them.", "values": {"magnetic_order": "antiferromagnetic", "kind_of_order_is_decided_in_this_method": true, "net_moment_μB_per_formula_unit": 0.0, "site_moments_μB": {"Cu1": [0.61, -0.61], "Cu2": [0.61, -0.61], "Co1": [2.45, -2.45], "O1": [0.06, -0.06], "O2": [0.07, -0.07], "O3": [0.03, -0.03], "O4": [0.06, -0.06]}, "list_of_orders_from_another_structure_or_filling": [{"order": "parallel spins on Co1 with Cu1 and Cu2 opposed", "energy_meV_per_magnetic_atom": 0}, {"order": "the ground state's order (spins opposed in half of the Co1–Co1 pairs at 5.69 Å and all at 8.06 Å)", "energy_meV_per_magnetic_atom": 0.6}, {"order": "spins opposed in half of the Co1–Co1 pairs at 5.69 Å and none at 8.06 Å", "energy_meV_per_magnetic_atom": 2.2}, {"order": "spins opposed in all of the Co1–Co1 pairs at 5.69 Å and half at 8.06 Å", "energy_meV_per_magnetic_atom": 3.1}]}, "structure": {"cell": {"a": 7.64, "b": 8.244, "c": 8.246}, "sites": [["Cu", "2a", 0, 0, 0], ["Cu", "4k", 0.25, 0.25, 0.75], ["Co", "2c", 0.5, 0, 0.5], ["Co", "8l", 0.1257, 0.3754, 0.1248], ["Co", "8l", 0.1241, 0.1256, 0.3746], ["O", "8l", 0.1238, 0.3939, 0.8939], ["O", "8l", 0.1248, 0.106, 0.6059], ["O", "8l", 0.1303, 0.3576, 0.3567], ["O", "8l", 0.1253, 0.1444, 0.1436]], "relaxed_in": "r²SCAN+U (U = 2.3 eV on Co)", "starting_structure": "a calculated one from the Materials Project"}, "ground_state": {"method": "r²SCAN+U", "program": "dft", "energy_above_hull_meV_per_atom": 17}, "notes_on_the_results": {"notes": ["By their coarse meshes of k-points, the list's energies can be several meV off.", "The runs in the list of orders had another structure, spin state or filling of the orbitals than the ground state, so their energies don't measure the coupling of its spins.", "By learned potentials' estimate, a mixture with Cu₅Co₁₉O₃₂ (structure by analogy, space group R3m), which is not calculated here, lies about 3 meV per atom below the lowest calculated mixture of competing phases. That is too little for an estimate to count, so the energy above the hull may be too low. The estimate rests on a structure that a learned potential relaxed, and DFT didn't.", "Spins are opposed in 3/4 of the Co1–Cu2 pairs at 3.49 Å and in 3/4 of the Cu1–Cu2 pairs at 3.48 Å. The spins form (111) layers 1.2 to 3.5 Å apart, two up and two down.", "This is the lowest state found from 27 collinear starts. The list's distances and energies, per magnetic atom, are from rougher runs with fewer k-points, on the structure to which parallel spins first relaxed. With the two compared states relaxed and with the full k-points, this state lies 10.9 meV per magnetic atom below the state whose large Co spins are parallel. The list leaves out further states, from +3.1 up. The atoms that count as magnetic here are all of the Cu and 1/9 of the Co.", "Parallel spins gain 37 meV per magnetic atom in another structure, to which an opposed order led, and the comparison allows for that.", "In its magnetic order, a distortion strains the crystal by up to 0.2% and shifts atoms by up to 0.02 Å, which is averaged out in the structure that is given. Before that averaging, Cu2 has 4 O (3 at 1.93 and 1 at 1.95 Å).", "The electrons with a U may settle in several states, and this is the lowest that a search found in this cell. A run that starts from free atoms' orbitals, with high parallel spins, ends instead in a metal. That lies 186 meV per atom above the lowest state that a search of the orbitals finds, with both on a starting guess that a learned potential had relaxed and DFT hadn't.", "The crystal has moments on Cu, which has no U, and in our tests on such compounds the gap in r²SCAN+U was typically a third of HSE06's."]}}